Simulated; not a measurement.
{"formula": "Mg6Ni16Ge7", "space_group": "Fm-3m", "property": "optical response and colour of a metal", "method": {"name": "r²SCAN", "program": "dft", "known_error": "In our tests on 21 metals, its reflectance near 633 nm missed the measured one by 4 percentage points in the median, but by 19 to 28 in copper, TiN and AuAl₂, and in an earlier test by 38 in VN."}, "notes": ["The spectrum is that of independent particles, without local fields or spin–orbit coupling. The free electrons' damping isn't calculated, but taken as 0.1 eV. The transitions between bands are smeared by 0.1 eV, and their lifetimes, which would smooth peaks and dips, are left out.", "A reflectance is a flat surface's at normal incidence, and the colour is that of its mirror reflection in daylight. They and ε are means over polarisations. The film is free-standing and has that mean ε, and the sunlight is AM1.5G. The sphere is far smaller than the wavelength, and a value for a range is a mean over photon energy.", "The lowest plasmon is taken as the first energy at which ε₁ rises through zero with an ε₂ under 2, or under 5 if that zero is sharp. The strongest peak of energy loss can lie far higher. Over 8 eV ε₁ often grazes zero, so the plasmon can be many eV wide, and another zero could have counted. Its energy hasn't been tested against measurement."], "structure": {"cell": {"a": 11.436}, "sites": [["Mg", "24e", 0.2952, 0, 0], ["Ni", "32f", 0.1186, 0.1186, 0.1186], ["Ni", "32f", 0.3306, 0.3306, 0.3306], ["Ge", "4a", 0, 0, 0], ["Ge", "24d", 0, 0.25, 0.25]], "relaxed_in": "r²SCAN", "starting_structure": "a calculated one from the Materials Project"}, "values": {"unscreened_plasma_energy_of_free_electrons_eV": 2.43, "lowest_plasmon_eV": 18.14, "interband_onset_eV": null, "reflectance_percent": {"450 nm": 44, "550 nm": 55, "633 nm": 64, "650 nm": 64}, "permittivity_at_633_nm": {"ε1": -9.1, "ε2": 15}, "interband_ε2": {"0.5 eV": 91, "0.75 eV": 74, "1 eV": 39, "1.25 eV": 34, "1.5 eV": 26, "2 eV": 14, "3 eV": 9.3, "5 eV": 6.7}, "plasmonic_quality_−ε1/ε2_at_633_nm": 0.6, "colour_CIELAB": {"L*": 80, "a*": 3, "b*": 12, "C*": 12}, "sunlight_absorbed_by_an_opaque_piece_percent": 38, "daylight_through_a_10_nm_film_percent": 35, "absorption_of_a_small_sphere_in_water_um2_per_um3": {"400 to 700 nm": 23, "700 to 1350 nm": 4.6}, "mean_interband_ε2_from_800_to_2500_nm": 50}, "ground_state": {"method": "r²SCAN", "program": "dft", "energy_above_hull_meV_per_atom": 0, "magnetic_order": "none"}, "notes_on_the_results": {"notes": ["The DFT code found the electrons' ground state again for the spectrum, with its own PAW datasets, at the structure that an earlier build had relaxed. The spectrum's ε₁ includes, at each photon energy, the part from the empty bands above those that are summed, and from the atoms' cores where their datasets allow that.", "The mean ε₁ first rises through zero at 3.13 eV, but with an ε₂ of 8.6 that is too damped to count as a plasmon. The lowest zero that is sharp, or has little loss, is the plasmon at 18.14 eV.", "Up to 8 eV, the mean ε₂ of the transitions between bands has a local peak of 6.9 at 6.8 eV. It is already over 1 at 0.3 eV, the lowest energy that is looked at, so no onset is given. A clear window, in which it stays under 1 just above the plasmon, is looked for only where the plasmon lies under 5 eV.", "The absorption of a small sphere of it in water has no strong, clear peak between 0.5 and 5 eV, but rises to 70 μm² per μm³ by 5 eV. The sphere's plasmon needs ε₁ near −3.5 and a small ε₂."]}, "run_times": {"this_property": ["r²SCAN single point with independent-particle optics (29 atoms, 6×6×6 k-mesh, 199 empty bands, k·p interpolation between the k-points): 45 s on 16 vCPUs (Intel Xeon)."]}}